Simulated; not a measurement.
{"formula": "Pt2B", "space_group": "Fddd", "property": "orbital make-up of the electronic states", "method": {"name": "r²SCAN, with Löwdin's projections of the states", "program": "our DFT code", "known_error": "In our tests on 61 crystals, our DFT code and VASP agreed within 0.05 eV on a centre and 1 point on a share nine times in ten, but another choice of orbitals often changes a share by 10 to 60% of itself, and typically moves a centre by 0.1 eV, or by 0.3 for an early metal's d and 0.7 for a metal's p."}, "notes": ["Our DFT code projects the states on free atoms' orbitals, made orthogonal by Löwdin's method, and our own script averages over energy, so counts and shares are approximate.", "A shell's centre is the mean energy of the middle 80% of its filled states, over all its element's atoms, and its marks are the means around their 10% and 90% points. Its count includes its share of the bonds, so a formally empty shell has one too.", "Energies are from the Fermi level, and states are counted down to −12 eV, or −17 for B 2p. A shell may have gaps between its marks, so its centre is a mean and needn't be a level. Weight in a distant band can pull a mark far out, and the centre too.", "Densities of states are of both spins, and are converged to about 5%, except beside narrow peaks and in dips. Those at the Fermi level are averaged over about 0.1 eV, so beside a steep edge they take in its tail.", "The rest of the states lies in shells that aren't named, such as most elements' outer s, or in no orbital, as between the atoms. Most metals' empty p shells aren't projected on, so their neighbours' counts and shares take in part of that weight.", "These states are calculated without spin–orbit coupling, which would split Pt 5d."], "caution": "The crystal's structure or ground state is in some doubt; see the notes after the results.", "values": {"filled_shells": {"Pt 5d": {"electrons_per_atom": 8.8, "centre_eV": -4.07, "lower_mark_eV": -7.0, "upper_mark_eV": -1.6}, "B 2p": {"electrons_per_atom": 2.5, "centre_eV": -5.63, "lower_mark_eV": -7.8, "upper_mark_eV": -1.8}}, "states_at_the_fermi_level_per_eV_per_atom": 0.26, "mean_states_per_eV_per_atom_in_ranges_from_the_fermi_level": {"−1.5 to 0 eV": 0.46, "−0.3 to 0 eV": 0.3, "0 to 0.3 eV": 0.23, "0 to 1.5 eV": 0.28}, "shares_at_the_fermi_level_percent": {"Pt 5d": 57, "B 2p": 19, "the rest": 23}, "states_at_the_fermi_level_per_eV_per_atom_of_its_element": {"Pt 5d": 0.23, "B 2p": 0.15}}, "structure": {"origin_choice": 2, "cell": {"a": 6.693, "b": 8.708, "c": 10.797}, "sites": [["Pt", "32h", 0.0832, 0.3449, 0.0002], ["B", "16g", 0.125, 0.125, 0.3414]], "relaxed_in": "r²SCAN", "starting_structure": "a calculated one from the Alexandria database"}, "ground_state": {"method": "r²SCAN", "program": "our DFT code", "energy_above_hull_meV_per_atom": 16, "magnetic_order": "none"}, "notes_on_the_results": {"notes": ["Within 1.5 eV of the Fermi level the density of states, per eV and atom and averaged over about 0.1 eV, is highest (0.91) at the lower end of that range. Within 1.5 eV of the Fermi level it is lowest (0.20) at +0.75 eV.", "The remaining notes are on the crystal's structure and ground state.", "The crystal lies 16 meV per atom above another structure of this formula, one built by analogy with a form of Pd₂B, in space group Pnnm."]}, "run_times": {"this_property": ["Our DFT code, r²SCAN single point with density of states (12 atoms, 8×8×8 k-mesh, 14×14×14 k-mesh for the density of states): 34 s on 16 vCPUs (AMD EPYC)."]}}